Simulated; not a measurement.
{"formula": "BaBiO3", "space_group": "C2/m", "property": "relaxed structure and formation energy", "method": {"name": "r²SCAN", "program": "dft", "known_error": "On oxides and halides in our tests, it missed measured formation enthalpies by 0.07 eV per atom and volumes by 1% on average. Its competing phases and elements may have used any of our builds. Put on one zero, their energies agreed within 0.13 meV per atom in nine of ten, but about one magnetic run in fifty ended in another state."}, "notes": ["The values with spin–orbit coupling rest on a further run, with no atom moved. All the others leave it out. In our tests on four compounds of Pb, formation energies lay 0.12 eV per atom below measured enthalpies on average without the coupling, and 0.03 below with it.", "The hull is built from a list of measured and predicted phases of these elements, in the same method. Most of those were relaxed by a learned potential and then loosely by DFT, which in a few left the potential's cell as it was.", "Without spin–orbit coupling, which lowers free atoms of Tl, Pb, Bi and Po, the cohesive energy is too high.", "A label such as Bi1 counts that element's sites, in the structure's order.", "The formation energy is relative to bcc Ba, rhombohedral Bi and O₂ molecules."], "caution": "Some of these results are doubtful; see the notes after them.", "values": {"formation_energy_eV_per_atom": -1.995, "energy_above_hull_meV_per_atom": 0, "cohesive_energy_eV_per_atom": 4.56, "band_gap_eV": 0.29, "gap_is_direct": false, "least_direct_gap_eV": 1.27, "density_g_per_cm3": 7.9, "volume_Å3_per_atom": 16.57, "magnetic_order": "none", "formation_energy_with_spin_orbit_eV_per_atom": -1.897, "band_gap_with_spin_orbit_eV": 0.22, "least_direct_gap_with_spin_orbit_eV": 1.22, "dimensions_of_bonding": 3, "is_polar": false, "nearest_neighbours_Å": {"Bi–O": 2.13, "Ba–O": 2.7}, "neighbours": {"Ba": "11 O at 2.70 to 3.38 Å [1 more O at 3.51 Å]", "Bi1": "6 O at 2.30 Å [BiO₆ octahedron]", "Bi2": "6 O at 2.13 Å [BiO₆ octahedron]", "O1": "2 Bi at 2.13 and 2.30 Å (157° apart) and 3 Ba (1 at 2.70 and 2 at 3.11 Å)", "O2": "2 Bi at 2.13 and 2.30 Å (162° apart) and 4 Ba (2 at 2.81 to 2.84 and 2 at 3.32 to 3.38 Å)"}, "shortest_distances_of_other_pairs_Å": {"Ba–Bi": 3.75}, "lowest_mixture_of_other_formulas": [{"formula": "Ba13Bi11O36", "space_group": "P-1", "share_of_atoms": 0.923, "formation_energy_eV_per_atom": -2.031, "structure_is_from": "the Materials Project"}, {"formula": "Bi2O3", "space_group": "P2_1/c", "share_of_atoms": 0.077, "formation_energy_eV_per_atom": -1.284, "structure_is_from": "the Materials Project"}], "energy_above_that_mixture_meV_per_atom": -21}, "measured": ["Measured at an unlisted temperature: a = 10.621 Å, b = 6.132 Å, c = 6.185 Å and β = 125.39° (Kennedy et al., Acta Crystallographica B, 2006; COD 2100570). The relaxed volume is 0.9% larger. In the measured cell, the relaxed fractional coordinates put every atom within 0.04 Å of its measured place.", "The measured thermal conductivity of the lattice is about 1.6 W/(m K), at 300 K, by steady-state heat flow, on a single crystal (Henriques et al., Advanced Science, 2025).", "Measured on BaBiO3 (orthorhombic): density 7.88 g/cm³.", "Measured: volume 16.35 Å³/atom (diffraction)."], "structure": {"cell": {"a": 10.641, "b": 6.15, "c": 6.207, "beta": 125.33}, "sites": [["Ba", "4i", 0.2489, 0, 0.7425], ["Bi", "2a", 0, 0, 0], ["Bi", "2d", 0, 0.5, 0.5], ["O", "4i", 0.2606, 0, 0.1886], ["O", "8j", 0.0396, 0.2577, 0.3011]], "relaxed_in": "r²SCAN", "before_relaxation": {"source": "a calculated one from the Open Quantum Materials Database", "space_group": "P-1", "cell": {"a": 6.107, "b": 6.141, "c": 6.153, "alpha": 60.29, "beta": 89.91, "gamma": 60.53}, "sites": [["Ba", "2i", 0.247, 0.5029, 0.743], ["Bi", "1a", 0, 0, 0], ["Bi", "1f", 0.5, 0, 0.5], ["O", "2i", 0.2008, 0.012, 0.3046], ["O", "2i", 0.2424, 0.4839, 0.2954], ["O", "2i", 0.3321, 0.9533, 0.8134]]}}, "notes_on_the_results": {"notes": ["DFT reaches this structure both by itself and after a learned potential has taken the relaxation's first steps. No distortion of lower symmetry was looked for, except any that an order of spins or orbitals brings, so the crystal may be unstable against one.", "With a gap as narrow as this crystal's, r²SCAN can put the wrong valley lowest, as it does in Ge.", "The crystal's relaxation began in space group P-1 with 10 atoms in the primitive cell, and ended within 0.03 Å of the higher symmetry of space group C2/m.", "Through its 11 O, Ba shares faces with 4 Ba and 6 Bi, edges with 2 Ba and 2 Bi, and corners with 10 Ba. Through its 6 O, each Bi shares faces with 6 Ba, edges with 2 Ba, and corners with 6 Bi (Bi–O–Bi 157 to 162°).", "Another structure of this formula, a measured one (COD 2100569) in space group P2_1/c, is level with the crystal, and has nearly the same volume.", "The relaxed crystal is itself among the listed phases, one from the Materials Project, and the Materials Project or the COD lists a sample in its space group.", "No moments survive from a start with parallel spins.", "The band gap is indirect, from a point near k = (0, 0.49, 0.5) to the zone-boundary point k = (0, 0, 0.5). The least direct gap lies at a point near k = (0, 0.16, 0.5). Here k is in the reciprocal axes of the conventional cell.", "In r²SCAN, a gap as narrow as this crystal's is often half the real one, or less."]}, "run_times": {"relaxation_and_ground_state": ["The learned potential PET-MAD, first guess at the structure, which DFT may not use (10 atoms): 13 s on 4 vCPUs (AMD EPYC).", "r²SCAN single point, 3 runs (10 atoms): from 11 s (4×4×4 k-mesh) to 14 s (60 k-points, spin-polarised) on 4 vCPUs (AMD EPYC), summing to 38 s.", "r²SCAN relaxation, 4 runs (10 atoms): from 7 s (60 k-points, 6 steps) to 14 s (6×6×6 k-mesh, 2 steps) on 16 vCPUs (AMD EPYC), summing to 47 s.", "r²SCAN single point with band energies, 2 runs (10 atoms, 5×5×5 k-mesh): 7 s (bands at 112 k-points) and 14 s (bands at 422 k-points) on 16 vCPUs (AMD EPYC).", "r²SCAN single point with band energies, 2 runs (10 atoms, 5×5×5 k-mesh): 15 s (bands at 15 k-points) and 17 s (bands at 45 k-points) on 4 vCPUs (AMD EPYC).", "r²SCAN+SOC single point with band energies (10 atoms, 4×4×4 k-mesh, bands at 13 k-points): 13 s on 16 vCPUs (AMD EPYC).", "Together these used 27 vCPU-minutes."]}}